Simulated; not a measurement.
{"formula": "(NH4)2In2B2P4O16(OH)2", "space_group": "P-1", "property": "electronic permittivity and Born charges", "method": {"name": "HSE06 perturbation theory, with the ions held, on the structure from r²SCAN", "program": "dft", "known_error": "In our tests of HSE06 on 19 crystals without moments, the electronic permittivity was typically 2% from the measured one, and at worst 35% too low, but no tested crystal was molecular or hydrogen-bonded."}, "notes": ["The indices and the reflectance, at normal incidence, hold well below the gap and above the vibrations, and the polarisability is by Clausius and Mossotti's relation. A single permittivity is a mean over directions, and the single index and the reflectance follow from the mean electronic permittivity. The principal indices are listed lowest first, and the birefringence is their spread.", "Tensors have x along a and y in the plane of a and b, and a Born tensor is that of the atom at its site's listed position, with a row for each direction of the field. An element's sites are numbered in the structure's order.", "The structure's stability wasn't tested in HSE06.", "The remaining notes are on the crystal's structure and ground state.", "The gap in r²SCAN is typically 20 to 30% too narrow, by our tests."], "structure": {"cell": {"a": 5.313, "b": 8.48, "c": 8.444, "alpha": 87.18, "beta": 80.7, "gamma": 86.42}, "sites": [["N", "2i", 0.2165, 0.3447, 0.1088], ["H", "2i", 0.1052, 0.8806, 0.5324], ["H", "2i", 0.0688, 0.2829, 0.0814], ["H", "2i", 0.1463, 0.4517, 0.1544], ["H", "2i", 0.3447, 0.3624, 0.0057], ["H", "2i", 0.3058, 0.282, 0.193], ["In", "2i", 0.2218, 0.8181, 0.21], ["B", "2i", 0.3934, 0.7244, 0.5675], ["P", "2i", 0.2819, 0.932, 0.8109], ["P", "2i", 0.301, 0.4165, 0.6892], ["O", "2i", 0.044, 0.985, 0.7348], ["O", "2i", 0.0499, 0.3603, 0.7791], ["O", "2i", 0.2294, 0.8128, 0.4662], ["O", "2i", 0.2018, 0.8233, 0.9593], ["O", "2i", 0.2478, 0.5955, 0.6542], ["O", "2i", 0.3688, 0.3327, 0.5273], ["O", "2i", 0.4288, 0.0683, 0.8481], ["O", "2i", 0.4643, 0.8296, 0.6846], ["O", "2i", 0.4819, 0.6083, 0.212]], "relaxed_in": "r²SCAN", "starting_structure": "a measured one from the Crystallography Open Database"}, "values": {"electronic_permittivity": 2.53, "refractive_index": 1.59, "principal_refractive_indices": [1.583, 1.593, 1.6], "birefringence": 0.018, "reflectance_below_the_gap": 0.052, "electronic_polarisability_Å3_per_formula_unit": 30.3, "electronic_permittivity_tensor": [[2.53, -0.03, -0.01], [-0.03, 2.53, 0], [-0.01, 0, 2.54]], "born_charges_e": [{"site": "N", "mean": -0.7, "tensor": [[-0.76, 0.03, -0.07], [-0.03, -0.68, -0.06], [0.01, -0.04, -0.65]]}, {"site": "H1", "mean": 0.55, "tensor": [[0.4, -0.04, 0.03], [-0.06, 0.55, 0.23], [-0.06, 0.28, 0.71]]}, {"site": "H2", "mean": 0.54, "tensor": [[0.8, 0.35, 0.07], [0.39, 0.5, 0.09], [0.06, 0.05, 0.33]]}, {"site": "H3", "mean": 0.53, "tensor": [[0.45, -0.21, -0.11], [-0.18, 0.78, 0.22], [-0.1, 0.26, 0.35]]}, {"site": "H4", "mean": 0.48, "tensor": [[0.33, 0.02, -0.14], [0, 0.28, 0], [-0.19, -0.05, 0.84]]}, {"site": "H5", "mean": 0.49, "tensor": [[0.62, -0.22, 0.28], [-0.19, 0.42, -0.15], [0.23, -0.15, 0.44]]}, {"site": "In", "mean": 3.49, "tensor": [[3.82, -0.12, 0], [0.09, 3.28, -0.27], [0.14, -0.28, 3.37]]}, {"site": "B", "mean": 2.63, "tensor": [[2.03, -0.23, -0.08], [0.14, 2.97, 0.01], [-0.11, 0.23, 2.88]]}, {"site": "P1", "mean": 3.52, "tensor": [[3.46, 0.42, 0.3], [-0.25, 3.57, 0.18], [-0.27, -0.28, 3.53]]}, {"site": "P2", "mean": 3.56, "tensor": [[3.63, 0.02, -0.49], [-0.26, 3.59, -0.47], [-0.02, -0.13, 3.48]]}, {"site": "O1", "mean": -1.73, "tensor": [[-2.15, 0.57, -0.36], [0.69, -1.6, -0.02], [-0.3, 0, -1.44]]}, {"site": "O2", "mean": -1.74, "tensor": [[-2.31, -0.48, 0.58], [-0.48, -1.61, 0.22], [0.53, 0.14, -1.29]]}, {"site": "O3", "mean": -1.41, "tensor": [[-1.2, 0.33, -0.36], [0.37, -1.23, 0.18], [-0.34, 0.07, -1.8]]}, {"site": "O4", "mean": -1.77, "tensor": [[-1.36, -0.26, 0], [-0.24, -1.46, 0.38], [0.08, 0.63, -2.49]]}, {"site": "O5", "mean": -1.72, "tensor": [[-1.09, -0.15, 0.24], [-0.2, -2.79, 0.68], [0.25, 0.55, -1.29]]}, {"site": "O6", "mean": -1.61, "tensor": [[-1.32, 0.32, 0.6], [0.28, -1.32, -0.5], [0.58, -0.65, -2.19]]}, {"site": "O7", "mean": -1.65, "tensor": [[-1.99, -0.88, -0.09], [-0.78, -1.88, -0.06], [0, 0.03, -1.09]]}, {"site": "O8", "mean": -1.77, "tensor": [[-1.32, 0.18, -0.07], [0.21, -1.94, -0.9], [-0.03, -0.83, -2.07]]}, {"site": "O9", "mean": -1.69, "tensor": [[-2.03, 0.33, -0.34], [0.48, -1.43, 0.24], [-0.47, 0.16, -1.62]]}]}, "ground_state": {"method": "r²SCAN", "program": "dft", "energy_above_hull_meV_per_atom": 0, "magnetic_order": "none"}, "run_times": {"this_property": ["HSE06 single point (38 atoms, 8 k-points): 18 s on 16 vCPUs (Intel Xeon).", "HSE06 DFPT permittivity and Born charges with their ground state (38 atoms, 8 k-points, further k-points of its own for the field's response): 3.9 min on 16 vCPUs (Intel Xeon).", "Together these used 67 vCPU-minutes."]}}